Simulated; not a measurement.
{"formula": "BaMgBiF", "space_group": "P4/nmm", "property": "surface energy and band edges", "of": {"face": "(0 0 1)", "terminations": ["half a plane of Ba, with 2 F at 1.31 Å beneath it as cut", "half a plane of Ba, with Bi at 1.77 Å beneath it as cut"]}, "method": {"name": "r²SCAN+rVV10 on a slab", "program": "dft"}, "notes": ["The cut leaves half of one plane on each side, and a face that ends in a whole plane can have very different values.", "The cut breaks 9.2 Ba–Bi (3.74 Å) and 9.2 Ba–F (2.67 Å) bonds per nm², for the two new faces together.", "The slab's two sides differ, so its energy and stress are their means, and any pair of numbers is in the order of the terminations.", "The slab is bare and stoichiometric. A learned potential (PET-OMat) chose its cut.", "The values leave out spin–orbit coupling.", "The remaining notes are on the crystal's structure and ground state.", "Without spin–orbit coupling, the gap in r²SCAN+rVV10 of a compound of Pb, Bi or Po can be far wider than the real one, as it is in PbTe and Bi₂Te₃.", "With spin–orbit coupling a gap in r²SCAN+rVV10 is usually too narrow, so it needn't be nearer the real one than the gap without."], "caution": "Some of these results are doubtful; see the notes after them.", "values": {"mean_surface_energy_J_per_m2": null, "ionisation_energy_eV": null, "electron_affinity_eV": null}, "structure": {"origin_choice": 2, "cell": {"a": 4.656, "c": 9.748}, "sites": [["Ba", "2c", 0.25, 0.25, 0.3655], ["Mg", "2a", 0.75, 0.25, 0], ["Bi", "2c", 0.25, 0.25, 0.8156], ["F", "2b", 0.75, 0.25, 0.5]], "relaxed_in": "r²SCAN+rVV10", "starting_structure": "a calculated one, made by putting other elements into a structure from the Materials Project or the Crystallography Open Database and relaxing it with the learned potential PET-OMat", "slab": {"atoms": 48, "thickness_A": 29.2, "surface_cell": {"a": 6.58, "b": 6.58, "gamma": 90.0}}}, "ground_state": {"method": "r²SCAN+rVV10", "program": "dft", "energy_above_hull_meV_per_atom": 0, "magnetic_order": "none"}, "notes_on_the_results": {"notes": ["Those differ slightly, which adds to the error of any difference between the runs, and can by itself fail a check.", "As cut, the slab has an electric field inside, from a polar cut or from charge that passes between its sides, and it wasn't relaxed. Another termination of this face needn't have one. Such a field tilts a slab's levels, and makes its energy depend on its thickness. So its figures are unreliable, and none is given as a value."], "on_the_method": {"known_error": "None applies, since it gives no value."}}, "run_times": {"this_property": ["The learned potential PET-OMat, first guess at the structure, which DFT may not use (8 atoms): 7 s on 4 vCPUs (AMD EPYC).", "The learned potential PET-OMat, screening and relaxations of candidate slabs, 4 runs (at most 128 atoms): from 25 s (1 face) to 3.3 min (12 faces) on 16 vCPUs (AMD EPYC), summing to 5.2 min.", "r²SCAN+rVV10 relaxation in a fixed cell, 8 runs (8 k-points, cell with vacuum): from 18 s (24 atoms, 5 steps) to 49 s (40 atoms, 6 steps) on 16 vCPUs (AMD EPYC), summing to 4.2 min.", "r²SCAN+rVV10 single point, 9 runs: from 13 s (24 atoms, 10 k-points, cell with vacuum) to 30 s (48 atoms, 10 k-points, cell with vacuum) on 16 vCPUs (AMD EPYC), summing to 2.9 min.", "r²SCAN+rVV10 single point, 8 runs: from 8 s (8 atoms, 90 k-points) to 33 s (24 atoms, 6 k-points, cell with vacuum) on 4 vCPUs (AMD EPYC), summing to 2.5 min.", "r²SCAN+rVV10 single point with band energies, 4 runs (bands at 18 k-points, cell with vacuum): from 32 s (40 atoms, 15 k-points) to 70 s (40 atoms, 10 k-points) on 16 vCPUs (AMD EPYC), summing to 3.3 min.", "r²SCAN+rVV10 single point with band energies, 2 runs (8 atoms, bands at 1 k-point): 7 s (75 k-points) and 8 s (64 k-points) on 4 vCPUs (AMD EPYC).", "HSE06 single point (8 atoms, 64 k-points): 16 s on 16 vCPUs (AMD EPYC).", "HSE06 single point, 4 runs (cell with vacuum): from 28 s to 47 s (both of those: 24 atoms, 6 k-points) on 16 vCPUs (AMD EPYC), summing to 2.4 min.", "r²SCAN+rVV10 single point, 2 runs (48 atoms, cell with vacuum): 2.2 min (16 k-points) and 3.8 min (81 k-points) on 16 vCPUs (AMD EPYC).", "Together these used 6.7 vCPU-hours.", "These runs were for 5 cuts of its faces together."]}}